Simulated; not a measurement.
{"formula": "BaMg9Ag2", "space_group": "I4_1/amd", "property": "relaxed structure and formation energy", "method": {"name": "r²SCAN", "program": "dft", "known_error": "On alloys and other crystals with few anions or none in our tests, it missed measured formation enthalpies by 0.05 eV per atom and volumes by 1.5% on average. Its competing phases and elements may have used any of our builds. Put on one zero, their energies agreed within 0.13 meV per atom in nine of ten, but about one magnetic run in fifty ended in another state."}, "notes": ["A learned potential took the relaxation's first steps, and DFT finished it. No distortion of lower symmetry was looked for, except any that an order of spins or orbitals brings, so the crystal may be unstable against one.", "The hull is built from a list of measured and predicted phases of these elements, in the same method. Most of those were relaxed by a learned potential and then loosely by DFT, which in a few left the potential's cell as it was.", "In our tests the cohesive energies of 22 transition metals missed by 0.4 eV per atom on average, and a compound carries its elements' errors in proportion.", "The states at the Fermi level are averaged over about 0.1 eV.", "A label such as Mg1 counts that element's sites, in the structure's order.", "The formation energy is relative to bcc Ba, hcp Mg and fcc Ag.", "Our list of phases has no other structure of this formula, so none was compared."], "values": {"formation_energy_eV_per_atom": -0.14, "energy_above_hull_meV_per_atom": 0, "cohesive_energy_eV_per_atom": 2.07, "band_gap_eV": 0.0, "states_at_fermi_level_per_eV_per_atom": 0.48, "unenhanced_sommerfeld_coefficient_mJ_per_K2_per_mol_of_atoms": 1.13, "density_g_per_cm3": 3.3, "volume_Å3_per_atom": 23.99, "magnetic_order": "none", "dimensions_of_bonding": 3, "is_polar": false, "nearest_neighbours_Å": {"Mg–Ag": 2.9, "Ba–Mg": 3.8}, "neighbours": {"Ba": "18 Mg (8 at 3.80, 2 at 3.92 and 8 at 3.96 Å) and 4 Ag at 4.22 Å", "Mg1": "4 Ag at 3.18 Å, 8 Mg at 3.20 Å and 2 Ba at 3.92 Å", "Mg2": "2 Ag at 2.90 and 2.91 Å, 8 Mg at 3.01 to 3.26 Å and 2 Ba at 3.80 and 3.96 Å", "Ag": "10 Mg (4 at 2.90, 4 at 2.91 and 2 at 3.18 Å) and 2 Ba at 4.22 Å"}, "lowest_mixture_of_other_formulas": [{"formula": "BaMg4Ag2", "space_group": "P4_2/mnm", "share_of_atoms": 0.339, "formation_energy_eV_per_atom": -0.191, "structure_is_from": "Alexandria"}, {"formula": "Ba2Mg17", "space_group": "R-3m", "share_of_atoms": 0.332, "formation_energy_eV_per_atom": -0.068, "structure_is_from": "the Materials Project"}, {"formula": "Mg26Ag7", "space_group": "Fm-3", "share_of_atoms": 0.329, "formation_energy_eV_per_atom": -0.117, "structure_is_from": "the Materials Project"}], "energy_above_that_mixture_meV_per_atom": -15}, "structure": {"origin_choice": 2, "cell": {"a": 12.117, "c": 7.842}, "sites": [["Ba", "4a", 0, 0.75, 0.125], ["Mg", "4b", 0, 0.25, 0.375], ["Mg", "32i", 0.124, 0.0488, 0.1935], ["Ag", "8d", 0, 0, 0.5]], "relaxed_in": "r²SCAN", "before_relaxation": {"source": "a calculated one from the Alexandria database", "space_group": "I4_1/amd", "origin_choice": 2, "cell": {"a": 12.178, "c": 7.845}, "sites": [["Ba", "4a", 0, 0.75, 0.125], ["Mg", "4b", 0, 0.25, 0.375], ["Mg", "32i", 0.1235, 0.0482, 0.1904], ["Ag", "8d", 0, 0, 0.5]]}}, "notes_on_the_results": {"notes": ["The relaxed crystal is itself among the listed phases, one from Alexandria.", "No moments survive from a start with parallel spins."]}, "run_times": {"relaxation_and_ground_state": ["The learned potential PET-MAD, first guess at the structure, which DFT may not use (24 atoms): 13 s on 4 vCPUs (Intel Xeon).", "r²SCAN single point (24 atoms, 3×3×3 k-mesh, spin-polarised): 3 s on one H100 GPU.", "r²SCAN single point, 3 runs (24 atoms): from 17 s (81 k-points, light settings) to 86 s (160 k-points) on 4 vCPUs, summing to 2.5 min.", "r²SCAN relaxation (24 atoms, 81 k-points, 4 steps): 14 s on 16 vCPUs (Intel Xeon).", "r²SCAN relaxation (24 atoms, 160 k-points, 4 steps): 4 s on one H100 GPU.", "r²SCAN single point with band energies (24 atoms, 96 k-points, bands at 50 k-points): 3 s on one H100 GPU.", "Together these used 14 vCPU-minutes and 9 s of an H100."]}}